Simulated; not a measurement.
{"formula": "Li4PdCd", "space_group": "Cmcm", "property": "plasma frequency and Fermi velocity", "method": {"name": "r²SCAN", "program": "The DFT code and BoltzTraP2 26.3.1", "known_error": "In our tests on 28 metals, its plasma frequencies missed the measured ones by 13% in the median and were mostly too high, most of all in the magnets Fe and FeSn, at 1.7 and 2.6 times the measured."}, "notes": ["BoltzTraP2 interpolated the bands from 9594 irreducible k-points. The sums over the Fermi surface are at 300 K, without spin–orbit coupling. The plasma frequency is Drude's, unscreened. All electrons are taken to have one mean free path λ, which isn't calculated. Correlations that make electrons heavier are left out."], "values": {"plasma_frequency_eV": 5.67, "rms_fermi_velocity_1e5_m_per_s": 7.39, "resistivity_times_mean_free_path_1e-16_ohm_m2": 12.1, "lowest_plasma_frequency_eV": 5.06, "highest_plasma_frequency_eV": 6.44, "resistivity_times_mean_free_path_along_best_axis_1e-16_ohm_m2": 9.56, "resistivity_times_mean_free_path_along_worst_axis_1e-16_ohm_m2": 14.7}, "structure": {"cell": {"a": 5.509, "b": 15.46, "c": 4.44}, "sites": [["Li", "8g", 0.2298, 0.0419, 0.25], ["Li", "8g", 0.2437, 0.208, 0.25], ["Pd", "4c", 0, 0.8737, 0.25], ["Cd", "4c", 0, 0.3781, 0.25]], "relaxed_in": "r²SCAN", "starting_structure": "a calculated one from the Alexandria database"}, "ground_state": {"method": "r²SCAN", "program": "dft", "energy_above_hull_meV_per_atom": 6, "magnetic_order": "none"}, "notes_on_the_results": {"notes": ["The plasma frequency is 6.44 eV along a, 5.42 along c and 5.06 along b, with a root mean square of 5.67. On their own k-mesh, these sums have 0.35 states per eV and atom at the Fermi level.", "The resistivity times λ is 9.56 × 10⁻¹⁶ Ω m² along a, 13.1 along c and 14.7 along b, with a harmonic mean of 12.1."]}, "run_times": {"this_property": ["r²SCAN single point with band energies, 17 runs (12 atoms, 240 k-points): from 6 s (bands at 320 k-points) to 72 s (bands at 1,599 k-points) on 16 vCPUs, summing to 9.0 min.", "BoltzTraP2, band interpolation and Boltzmann transport, 4 runs (12 atoms, 7 bands): from 10 s (79 irreducible k-points) to 14 s (1,277 irreducible k-points) on 4 vCPUs (Intel Xeon), summing to 47 s.", "BoltzTraP2, band interpolation and Boltzmann transport, 2 runs (12 atoms, 7 bands): 36 s (3,495 irreducible k-points) and 5.7 min (9,594 irreducible k-points) on 32 vCPUs (AMD EPYC).", "Together these used 5.8 vCPU-hours."]}}